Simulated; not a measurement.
{"formula": "LiGdTe2", "space_group": "R-3m", "property": "band gap and magnetic moments under pressure", "method": {"name": "r²SCAN+rVV10, from cells of slightly less and more volume with the shape and atoms relaxed, at 0 K", "program": "dft", "known_error": "In our tests of r²SCAN on nine mostly stiff crystals without moments, the gap's dE/d ln V was on average 1.0 eV from the measured one and its dE/dP 7 meV per GPa, though a soft crystal's error per GPa can be many times that, and those tests say nothing of a magnet's slopes."}, "notes": ["The slopes leave out spin–orbit coupling, which can change them.", "The remaining notes are on the crystal's structure and ground state.", "The gap in r²SCAN+rVV10 is typically 20 to 30% too narrow, by our tests.", "With spin–orbit coupling a gap in r²SCAN+rVV10 is usually too narrow, so it needn't be nearer the real one than the gap without.", "r²SCAN+rVV10 can choose the wrong magnetic order, or give one to a crystal that really has none."], "structure": {"cell": {"a": 4.359, "c": 21.055}, "sites": [["Li", "3a", 0, 0, 0], ["Gd", "3b", 0, 0, 0.5], ["Te", "6c", 0, 0, 0.2524]], "relaxed_in": "r²SCAN+rVV10", "starting_structure": "a calculated one, made by putting other elements into a structure from the Materials Project or the Crystallography Open Database and relaxing it with the learned potential PET-OMat"}, "values": {"gap_slope_with_pressure_meV_per_GPa": -117, "gap_slope_with_log_volume_eV": 4.17, "least_direct_gap_slope_with_log_volume_eV": 2.04, "log_moment_slope_with_log_volume": 0.01, "hydrostatic_bulk_modulus_GPa": 35.6}, "ground_state": {"method": "r²SCAN+rVV10", "program": "dft", "energy_above_hull_meV_per_atom": 0, "band_gap_eV": 1.24, "band_gap_with_spin_orbit_eV": 0.99, "magnetic_order": "antiferromagnetic"}, "notes_on_the_results": {"notes": ["With 2% less and more volume (steps of 0.02 in ln V), and the shape and atoms relaxed, in the same magnetic order, the pressure changes by +0.75 and −0.68 GPa, which is a bulk modulus of 35.6 GPa. Each 1% of volume changes a by 0.29% and c by 0.42%.", "The r²SCAN+rVV10 gap changes by −85 meV when squeezed and by +82 meV when stretched, so dE/d ln V is 4.17 eV and dE/dP is −117.3 meV per GPa.", "The least direct gap changes by −41 meV when squeezed and by +41 meV when stretched, so its dE/d ln V is 2.04 eV and its dE/dP is −57.4 meV per GPa.", "The integral of the spin density's size, which is 1.80 μB per atom, changes by −0.01% when squeezed and by +0.01% when stretched, so d ln m/d ln V is 0.01."]}, "run_times": {"this_property": ["r²SCAN+rVV10 relaxation in a fixed cell, 7 runs (8 atoms, 200 k-points, spin-polarised): from 17 s (1 step) to 26 s (2 steps) on 16 vCPUs (Intel Xeon), summing to 2.6 min.", "r²SCAN+rVV10 single point with band energies, 3 runs (8 atoms, 200 k-points, bands at 29 k-points, spin-polarised): 7 to 17 s each on 16 vCPUs, summing to 40 s.", "Together these used 52 vCPU-minutes."]}}